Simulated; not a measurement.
{"series": "Knocking atoms off 4H-SiC(0001), with one OH on each top Si atom, along the normal", "what_changes": "the kicked atoms", "about": "These values are gathered from the members' own records, and the series may have further members that aren't given here. A pair of members is compared in the methods that have both. The methods disagree on it if two put it in opposite orders, each by more than any stated margin, and it's otherwise too close to tell if one is within that margin. Signs are counted likewise. A percentage is null where the mean size is within the margin. Agreement between methods doesn't show that they're right.", "quantities": [{"quantity": "the least kick that takes it off, in eV", "methods_and_checks": ["Molecular dynamics in r²SCAN in VASP, on few k-points, with each threshold found to within 3%. Where surfaces are compared, each has one site, chosen for its few bonds to the host, and beside a foreign atom if any is. It needn't be the easiest site. A group's atoms all get the same velocity, and the threshold for a recoil of just one of them could be quite different. A sample was searched again in other functionals. Three thresholds in r²SCAN were checked against electron-beam damage. A threshold's largest part is the energy to free an atom, which was checked by 24 elements' cohesive energies, without zero-point or spin–orbit terms. In r²SCAN those are a mean of 0.36 eV (6%) off, and the differences between elements 0.51 eV (25%), of which 94% have the right sign. The three thresholds meet the marks that were set beforehand, and those differences miss theirs, of 20%. Neither check has a surface of this sort, so it's unchecked."], "members": [{"member": "C from atom 72, with 4 bonds to Si", "r²SCAN": 20.3}, {"member": "H from atom 109, with 1 bond to O", "r²SCAN": 6.06}, {"member": "OH from atom 108, with 1 bond to Si", "r²SCAN": 6.6}, {"member": "Si(OH) from atom 84, with 3 bonds to C", "note": "Its own record lists doubts.", "r²SCAN": 13.4}]}, {"quantity": "the frozen removal energy, in eV", "methods_and_checks": ["In VASP, on few k-points. The energy to take the kicked atoms far away with every atom frozen, theirs and the slab's, as single points on the r²SCAN structure. The slab and the free atoms are each neutral, and each the lowest that a few starting spins led to. The other methods start from r²SCAN's electronic states, and only rVV10 has long-range dispersion. Nothing relaxes, so it's more than a desorption energy. It can't be measured."], "members": [{"member": "C from atom 72, with 4 bonds to Si", "r²SCAN": 13.53, "r²SCAN+rVV10": 13.63, "PBEsol": 13.63, "RPBE": 12.66, "HSE06": 13.72}, {"member": "H from atom 109, with 1 bond to O", "r²SCAN": 5.33, "r²SCAN+rVV10": 5.37, "PBEsol": 5.4, "RPBE": 4.97, "HSE06": 5.43}, {"member": "OH from atom 108, with 1 bond to Si", "r²SCAN": 5.79, "r²SCAN+rVV10": 5.91, "PBEsol": 6.08, "RPBE": 5.25, "HSE06": 5.68}, {"member": "Si(OH) from atom 84, with 3 bonds to C", "note": "Its own record lists doubts.", "r²SCAN": 10.14, "r²SCAN+rVV10": 10.48, "PBEsol": 10.45, "RPBE": 8.93, "HSE06": 10.31}], "agreement": {"margin": 0.1, "all methods": {"on_each_member's_sign": {"agree": 4, "disagree": 0}, "on_each_pair's_order": {"agree": 6, "disagree": 0}}, "r²SCAN+rVV10 against r²SCAN": {"on_each_member's_sign": {"agree": 4, "disagree": 0}, "on_each_pair's_order": {"agree": 6, "disagree": 0}, "mean_difference": 0.15, "mean_absolute_difference_as_percent_of_the_mean_size": 1.7, "mean_absolute_difference_in_changes_between_members_as_percent_of_their_mean_size": 3.2}, "PBEsol against r²SCAN": {"on_each_member's_sign": {"agree": 4, "disagree": 0}, "on_each_pair's_order": {"agree": 6, "disagree": 0}, "mean_difference": 0.193, "mean_absolute_difference_as_percent_of_the_mean_size": 2.2, "mean_absolute_difference_in_changes_between_members_as_percent_of_their_mean_size": 3.1}, "RPBE against r²SCAN": {"on_each_member's_sign": {"agree": 4, "disagree": 0}, "on_each_pair's_order": {"agree": 6, "disagree": 0}, "mean_difference": -0.745, "mean_absolute_difference_as_percent_of_the_mean_size": 8.6, "mean_absolute_difference_in_changes_between_members_as_percent_of_their_mean_size": 9.9}, "HSE06 against r²SCAN": {"on_each_member's_sign": {"agree": 4, "disagree": 0}, "on_each_pair's_order": {"agree": 6, "disagree": 0}, "mean_difference": 0.0875, "mean_absolute_difference_as_percent_of_the_mean_size": 1.6, "mean_absolute_difference_in_changes_between_members_as_percent_of_their_mean_size": 3.4}}}]}